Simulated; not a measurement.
{"formula": "Zn2(AsO4)(OH)", "space_group": "Pnnm", "property": "relaxed structure and formation energy", "method": {"name": "r²SCAN", "program": "dft", "known_error": "On oxides and halides in our tests, it missed measured formation enthalpies by 0.07 eV per atom and volumes by 1% on average. Its competing phases and elements may have used any of our builds. Put on one zero, their energies agreed within 0.13 meV per atom in nine of ten, but about one magnetic run in fifty ended in another state."}, "notes": ["A learned potential took the relaxation's first steps, and DFT finished it. No distortion of lower symmetry was looked for, except any that an order of spins or orbitals brings, so the crystal may be unstable against one.", "The hull is built from a list of measured and predicted phases of these elements, in the same method. Most of those were relaxed by a learned potential and then loosely by DFT, which in a few left the potential's cell as it was.", "A label such as Zn1 counts that element's sites, in the structure's order.", "The gap in r²SCAN is typically 20 to 30% too narrow, by our tests."], "values": {"formation_energy_eV_per_atom": -1.489, "energy_above_hull_meV_per_atom": 0, "cohesive_energy_eV_per_atom": 3.97, "band_gap_eV": 2.8, "gap_is_direct": false, "least_direct_gap_eV": 2.94, "density_g_per_cm3": 4.45, "volume_Å3_per_atom": 11.89, "magnetic_order": "none", "dimensions_of_bonding": 3, "is_polar": false, "nearest_neighbours_Å": {"H–O": 0.97, "As–O": 1.69, "Zn–O": 2.01}, "neighbours": {"Zn1": "6 O (4 at 2.06 and 2 at 2.23 Å) [ZnO₆ octahedron, angles 82 to 96°]", "Zn2": "5 O at 2.01 to 2.06 Å [ZnO₅ trigonal bipyramid]", "H": "1 O at 0.97 Å, facing 2 O at 2.33 Å (O–H···O 111°)", "As": "4 O (1 at 1.69 and 3 at 1.70 Å) [AsO₄ tetrahedron, angles 106 to 112°]", "O1, O3 and O4": "1 As at 1.69 to 1.70 Å and 2 Zn at 2.01 to 2.23 Å", "O2": "1 H at 0.97 Å and 3 Zn (1 at 2.03 and 2 at 2.06 Å)"}, "shortest_distances_of_other_pairs_Å": {"Zn–Zn": 3.0}, "lowest_mixture_of_other_formulas": [{"formula": "Zn2(AsO4)(OH)·H2O", "space_group": "P2_1/c", "share_of_atoms": 0.444, "formation_energy_eV_per_atom": -1.375}, {"formula": "Zn3(AsO4)2", "space_group": "P2_1/c", "share_of_atoms": 0.361, "formation_energy_eV_per_atom": -1.529, "structure_is_from": "the Materials Project"}, {"formula": "Zn7O2(AsO6)(AsO4)", "space_group": "Imma", "share_of_atoms": 0.194, "formation_energy_eV_per_atom": -1.571, "structure_is_by_analogy": true}], "energy_above_that_mixture_meV_per_atom": -21}, "measured": ["Measured at an unlisted temperature: a = 8.343 Å, b = 8.566 Å and c = 6.077 Å (Jinnouchi et al., Journal of Mineralogical and Petrological Sciences 111, 35, 2016; COD 1544636). The relaxed volume is 1.4% smaller. In the measured cell, the relaxed fractional coordinates put every atom but H within 0.03 Å of its measured place, and every H within 0.15 Å. A measured place of H is often rough, above all where it was found with X-rays, which hardly see H and put it too near the atom that it is bonded to.", "Measured: density 4.4 g/cm³ (adamite, average specific gravity of natural samples).", "Measured: density 4.338 g/cm³ (adamite, natural mineral).", "Measured: density 4.43 g/cm³ (adamite, natural, Mapimi).", "Measured: formation enthalpy -1402 kJ/mol (powder, 298.15 K, acid-solution calorimetry in 5 N HCl).", "Measured: volume 12.06 Å³/atom (diffraction)."], "structure": {"cell": {"a": 8.304, "b": 8.513, "c": 6.056}, "sites": [["Zn", "4e", 0, 0, 0.248], ["Zn", "4g", 0.1356, 0.3654, 0], ["H", "4g", 0.2147, 0.0853, 0], ["As", "4g", 0.2494, 0.7453, 0], ["O", "4g", 0.1047, 0.6059, 0], ["O", "4g", 0.1072, 0.1288, 0], ["O", "4g", 0.4268, 0.6462, 0], ["O", "8h", 0.229, 0.8636, 0.2236]], "relaxed_in": "r²SCAN", "before_relaxation": {"source": "a measured one from the Crystallography Open Database", "space_group": "Pnnm", "cell": {"a": 8.343, "b": 8.566, "c": 6.077}, "sites": [["Zn", "4e", 0, 0, 0.2474], ["Zn", "4g", 0.135, 0.3642, 0], ["H", "4g", 0.201, 0.096, 0], ["As", "4g", 0.2494, 0.7439, 0], ["O", "4g", 0.1046, 0.6042, 0], ["O", "4g", 0.1074, 0.1281, 0], ["O", "4g", 0.425, 0.6446, 0], ["O", "8h", 0.2303, 0.8611, 0.2228]]}}, "notes_on_the_results": {"notes": ["Through its 6 O, Zn1 shares edges with 2 Zn, and corners with 4 Zn (Zn–O–Zn 115 to 125°) and 4 As. Through its 5 O, Zn2 shares an edge with 1 Zn, and corners with 4 Zn (Zn–O–Zn 115 to 125°) and 4 As. Through its 4 O, As shares corners with 8 Zn.", "The formation energy is relative to hcp Zn, H₂ molecules, black As (not its usual form) and O₂ molecules.", "Another structure of this formula, a measured one (COD 1544637) in space group P-1, lies 5 meV per atom above the crystal, which counts as a tie, and its volume is about 3% smaller.", "The relaxed crystal is itself among the listed phases, one from the Materials Project, and the Materials Project or the COD lists a sample in its space group.", "No moments survive from a start with parallel spins.", "The band gap is indirect, from the zone-boundary point k = (0, 0.5, 0.5) to Γ. The least direct gap lies at Γ. Here k is in the reciprocal axes of the conventional cell."]}, "run_times": {"relaxation_and_ground_state": ["The learned potential PET-MAD, first guess at the structure, which DFT may not use (36 atoms): 16 s on 4 vCPUs (AMD EPYC).", "r²SCAN single point, 2 runs (36 atoms): 24 s (96 k-points) and 35 s (24 k-points, spin-polarised) on 4 vCPUs.", "r²SCAN relaxation (36 atoms, 24 k-points, 4 steps): 40 s on 4 vCPUs (Intel Xeon Platinum 8259CL).", "r²SCAN single point with band energies (36 atoms, 24 k-points, bands at 36 k-points): 14 s on 16 vCPUs (AMD EPYC).", "r²SCAN single point with band energies (36 atoms, 24 k-points, bands at 8 k-points): 21 s on 4 vCPUs (AMD EPYC).", "Together these used 13 vCPU-minutes."]}}